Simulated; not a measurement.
{"material": "amorphous Ge₃₀Sb₉Se₃₁.₇Te₂₉.₃", "family": "chalcogenide glasses", "design": {"Ge": 30, "As": 0, "Sb": 9, "Si": 0, "Ga": 0, "chalcogens": {"Se": 52, "Te": 48}}, "nominal_atomic_percent": {"Ge": 30, "Sb": 9, "Se": 31.72, "Te": 29.28}, "method": "A learned potential (a NEP fitted to r²SCAN-D3) cooled 16 melts of about 400 atoms from 1400 K at 0.5 K/ps in LAMMPS. The melts were cooled under 0.1 GPa, which was then released. The densities and neighbours are the potential's, at 300 K, over the 16 that stayed amorphous. The mean coordination counts an atom's neighbours, which lie within 1.18 times the sum of the covalent radii. The neighbours are counted in the same way. The rest are means over small cells, which the potential quenched faster. r²SCAN-D3 in the DFT code relaxed the atoms without spin, in a cell whose volume the potential had set, and HSE06 was run on the result. A gap lies between a cell's highest filled and lowest empty levels at Γ. The gap without tail states leaves about four orbitals per hundred atoms out of each band. The formation energy is from the elements' crystals, with no correction. The quench is many orders of magnitude faster than any real melt's, and the glass has no hydrogen or pores, so a deposited film may be denser or lighter. This composition may crystallise or unmix when it is really melted. In tests r²SCAN-D3 lowered the potential's resting cells by 20 to 75 meV/atom, so the potential's structures are approximate.", "check_against_measurements": {"summary": "This method's density was compared with 44 bulk chalcogenide glasses. It was 5% low on average and 12% low at worst, and a change between any two was off by 4.4% (root mean square). Between like glasses of one series it did no better than keeping the volume of an atom constant. The error follows the composition, for a reason that is unchecked. Ge–As–Se glasses with at most 25% Ge and at least 60% Se were 6 to 10% too light and GeS₂ 12%, while selenides with 33 to 40% Ge were within 2%, glasses with Ga within about 3%, and tellurides 0 to 5% too light. The number density is the same quantity over the known mean mass, so it has the same errors. No deposited film was compared, and nor was any gap, formation energy or coordination number.", "properties": {"density": {"bar": "met", "least_change_taken_as_resolved": "13%"}, "number density": {"bar": "met", "least_change_taken_as_resolved": "13%"}}}, "density_g_per_cm3": {"mean": 4.945, "standard_error": 0.008}, "atoms_per_nm3": {"mean": 31.298, "standard_error": 0.054}, "mean_coordination": {"mean": 2.773, "standard_error": 0.006}, "formation_energy_ev_per_atom": {"mean": -0.075, "standard_error": 0.005}, "r2scan_gap_ev": {"mean": 0.73, "standard_error": 0.024}, "r2scan_gap_without_tail_states_ev": {"mean": 1.25, "standard_error": 0.023}, "hse06_gap_ev": {"mean": 1.043, "standard_error": 0.028}, "hse06_gap_without_tail_states_ev": {"mean": 1.629, "standard_error": 0.026}, "each_glass_density_g_per_cm3": [4.928, 4.948, 4.913, 4.948, 5.0, 4.954, 4.899, 4.96, 4.97, 4.9, 4.996, 4.914, 4.945, 4.898, 4.969, 4.984], "neighbours": {"Ge": {"Ge": {"number": 0.294, "distance_angstrom": 2.556}, "Sb": {"number": 0.035, "distance_angstrom": 2.76}, "Se": {"number": 1.865, "distance_angstrom": 2.439}, "Te": {"number": 1.557, "distance_angstrom": 2.692}}, "Sb": {"Ge": {"number": 0.118, "distance_angstrom": 2.76}, "Sb": {"number": 0.031, "distance_angstrom": 3.024}, "Se": {"number": 1.318, "distance_angstrom": 2.682}, "Te": {"number": 1.764, "distance_angstrom": 2.922}}, "Se": {"Ge": {"number": 1.764, "distance_angstrom": 2.439}, "Sb": {"number": 0.374, "distance_angstrom": 2.682}, "Se": {"number": 0.001, "distance_angstrom": 2.337}, "Te": {"number": 0.008, "distance_angstrom": 2.634}}, "Te": {"Ge": {"number": 1.596, "distance_angstrom": 2.692}, "Sb": {"number": 0.542, "distance_angstrom": 2.922}, "Se": {"number": 0.009, "distance_angstrom": 2.634}, "Te": {"number": 0.16, "distance_angstrom": 2.858}}}, "small_cells": {"asked": 6, "relaxed": 6, "with_hse06": 6, "whose_relaxation_ended_early": 0, "with_crystalline_order": 0}, "run_times": ["a learned potential's quench at 0.5 K/ps in LAMMPS, 4 melts to a run, 4 runs (400 atoms): 5,819 to 9,123 s each on 4 vCPUs (AMD EPYC).", "a learned potential's quench of 6 small cells in LAMMPS (83 atoms): 217 s on 4 vCPUs (AMD EPYC).", "r²SCAN-D3 relaxation, 6 runs (77 to 83 atoms): 129 to 403 s each on 16 vCPUs (AMD EPYC, Intel Xeon).", "r²SCAN-D3 single point, 6 runs (77 to 83 atoms): 10 to 34 s each on 16 vCPUs (AMD EPYC, Intel Xeon).", "HSE06 single point, 6 runs (77 to 83 atoms): 33 to 64 s each on 16 vCPUs (AMD EPYC, Intel Xeon)."]}